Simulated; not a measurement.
{"formula": "Nb3SeS3", "space_group": "P6_3/m", "property": "electric field gradients and quadrupole couplings", "method": {"name": "r²SCAN", "program": "dft", "known_error": "In our tests on 74 crystals, 83 quadrupole couplings of various elements lay typically 10% from the measured ones, and within 25% four times in five, though small ones can be far off."}, "notes": ["The gradients are for atoms at rest. Vzz is the tensor's principal value of largest size. A coupling is the size of eQVzz/h, for the isotope's tabulated quadrupole moment Q (Stone, IAEA, INDC(NDS)-0833, 2021)."], "caution": "Some of these results are doubtful; see the notes after them.", "values": {"sites": {"Nb": {"Vzz_1e21_V_per_m2": -4.93, "asymmetry": 0.54, "Vzz_axis": "at right angles to c (towards a neighbouring S)", "isotope": "93Nb", "quadrupole_coupling_size_MHz": 38.1, "highest_NQR_line_MHz": 6.2}, "Se": {"Vzz_1e21_V_per_m2": 1.62, "asymmetry": 0.0}, "S": {"Vzz_1e21_V_per_m2": 1.6, "asymmetry": 0.45, "isotope": "33S", "quadrupole_coupling_size_MHz": 2.69, "highest_NQR_line_MHz": 1.39}}}, "structure": {"cell": {"a": 9.824, "c": 3.442}, "sites": [["Nb", "6h", 0.4799, 0.104, 0.25], ["Se", "2c", "1/3", "2/3", 0.25], ["S", "6h", 0.3517, 0.2891, 0.25]], "relaxed_in": "r²SCAN", "starting_structure": "a calculated one, made by putting other elements into a structure from the Materials Project or the Crystallography Open Database and relaxing it with the learned potential PET-OMat"}, "ground_state": {"method": "r²SCAN", "program": "dft", "energy_above_hull_meV_per_atom": 38, "magnetic_order": "none"}, "notes_on_the_results": {"notes": ["By Löwdin's projections, Nb's d orbitals hold 4.22 electrons, and dxy + dx²−y² − (dxz + dyz)/2 − dz² is −0.20, with z along the axis of Vzz. These counts move charge from anions to cations, so they compare only between sites with like neighbours, and to about 0.03 electron. A positive imbalance makes Vzz more positive, but uneven p orbitals, which aren't counted, often outweigh it.", "At Se and S, a coarser mesh of k-points may change the gradient by up to a quarter, or by 0.04 × 10²¹ V/m² where it is small."]}, "run_times": {"this_property": ["r²SCAN single point with electric field gradients, 2 runs (14 atoms): 7 s (350 k-points) and 13 s (931 k-points) on 16 vCPUs (AMD EPYC).", "r²SCAN single point (14 atoms, 350 k-points): 10 s on 16 vCPUs (AMD EPYC).", "Together these used 8.0 vCPU-minutes."]}}